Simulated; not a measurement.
{"material": "amorphous SiO₂/largely crystalline HfO₂ with an oxide layer of 75% Nb and 25% Al", "family": "dipole layers between amorphous silica and largely crystalline hafnia", "design": {"dopant": "Nb", "codopant": "Al", "share": 25}, "added_cations_1e14_per_cm2": {"Al": 1.81, "Nb": 5.44}, "method": "Learned potentials made this structure. NEP89 quenched the two films, and PET-MAD relaxed them, and then, with every mass set to 25 u, melted the middle of the stack at 5000 K, held it at 3200 K for 4.5 ps, cooled it to 1400 K in 9 ps and then to 100 K, and relaxed it. r²SCAN at 500 eV (PAW, Γ point, dipole correction) then relaxed it for up to 12 steps, towards 0.12 eV/Å. Atoms tagged 0 stayed where the potentials put them, and those tagged 2 moved as one body. The undoped stacks' and crystalline oxides' values were calculated beforehand in the DFT code, with the same PAW files. A threshold shift is the vacuum step of a blank, which is the same stack with a layer of HfO₂, less this stack's.", "check_against_measurements": "This method missed its check: for six elements, differences between mean shifts were 0.32 V off, where 0.25 was allowed and predicting no change gives 0.44. That supports a large change's direction, and not its size. The other quantities are unchecked. Measured with Al alone, in other stacks: +40 mV for each 10¹⁴/cm² (Suarez-Segovia et al., IEEE Electron Device Letters), and +0.12 V for 0.56 nm of its oxide (Zheng et al., IEEE Transactions on Electron Devices, 2022). No measured shift was compared for Nb.", "limits": "There is no silicon channel, gate metal or fixed charge, and the layer was put at the interface by hand. The potentials have no explicit long-range electrostatics. PET-MAD's energies favour large dipoles more than r²SCAN's do, so it probably exaggerates differences between layers. The slab's free faces can set its gap. The melt's height is fixed by an assumed volume for each oxide, which the added thickness mostly repeats.", "note": "This is one small glass. Its step scatters from glass to glass by 0.6 to 1.2 V, depending on the layer, so only the mean of many is a prediction. A state's shares are as the DFT code divides it among the atoms, and another division would give other shares.", "zero_of_the_shifts": "The blank only adds HfO₂ to HfO₂, which should shift nothing, yet its vacuum step lies 0.26 ± 0.05 V from that of the stack with no layer, for an unknown cause. So the zero of these shifts is unsure by about that much, and those from the blank were mostly more negative than the measured ones. This layer's mean shift is negative from the blank and positive from the stack with no layer, so the calculation doesn't show which way it moves a threshold.", "threshold_shift_of_all_cells_V": {"mean": -0.023, "standard_error": 0.067, "cells": 127, "mean_from_the_stack_with_no_layer": 0.238}, "r2SCAN": {"vacuum_step_hafnia_less_silica_eV": -1.46, "slab_gap_eV": 3.107, "highest_filled_state_shares": {"O": 0.94, "Si": 0.0, "Hf": 0.05, "Nb": 0.0, "Al": 0.0}, "lowest_empty_state_shares": {"O": 0.32, "Si": 0.01, "Hf": 0.01, "Nb": 0.66, "Al": 0.0}, "threshold_shift_V": 0.913, "largest_force_left_eV_per_angstrom": 0.054, "dopants": {"Al": {"effective_coordination_number": 4.33, "oxygen_bond_angstrom": 1.808, "share_of_its_oxygens_on_Si": 0.44, "share_of_its_oxygens_on_Hf": 0.33}, "Nb": {"effective_coordination_number": 4.8, "oxygen_bond_angstrom": 1.928, "share_of_its_oxygens_on_Si": 0.35, "share_of_its_oxygens_on_Hf": 0.46}}, "Si_O_Si_bridges": 42, "oxygens_on_one_Si": 12, "O_O_bonds": 0}, "structure_from_the_learned_potentials": {"cell_angstrom": [10.5, 10.5, 29.0], "elements": "O O Si Si O O O O O Si O O O Si Si Si O O Si O Si O O Si O Si O Si O O O O O O O Si Si O Si O Si Si Si O O O Si Si O Si O O O O Si O O Si O O O O O O Si O O O O O Si O Hf O O O O Hf Hf Hf O O O O O Hf O Hf O Hf O O O O Hf Hf O O Hf O O O Hf Hf Hf O O O O Hf O O Hf O O Hf Hf O O O O O O O O Hf O Hf O O O O Hf O O O Hf Hf O Hf O O Hf O O Nb Nb O O O O O O Nb Nb O O O O O Al Nb O O Nb O O O Al O", "tags": "01011100010100111110101100111011011000000010000101000001101110110101001122121222111121212111222212121112122211222112112212211112111212212221121211111111111111111111111111", "positions_angstrom": [[4.548, 9.423, 6.077], [9.81, 3.455, 9.175], [1.286, 8.733, 8.686], [0.645, 2.591, 9.518], [8.407, 2.148, 13.749], [3.306, 0.632, 10.129], [8.358, 1.677, 8.247], [8.595, 7.397, 7.54], [8.01, 4.345, 7.352], [4.52, 6.212, 10.064], [7.079, 8.586, 5.587], [0.73, 1.498, 10.711], [4.397, 6.359, 8.464], [4.321, 5.8, 6.967], [5.666, 8.065, 12.067], [5.213, 9.856, 14.194], [9.063, 8.716, 9.949], [9.097, 4.594, 12.159], [9.538, 5.893, 11.389], [0.946, 1.65, 8.229], [9.362, 7.393, 8.991], [2.76, 8.645, 7.998], [5.883, 1.212, 9.456], [5.409, 3.802, 11.459], [8.089, 6.135, 5.361], [7.242, 4.876, 6.008], [7.073, 8.651, 11.589], [4.335, 1.716, 9.547], [4.863, 9.322, 12.71], [6.336, 0.711, 5.105], [5.639, 5.153, 10.574], [0.63, 5.853, 11.18], [6.229, 2.314, 7.144], [5.89, 6.89, 13.177], [2.008, 4.092, 12.443], [0.662, 1.818, 6.618], [0.393, 9.435, 6.011], [3.767, 2.085, 8.079], [6.037, 2.273, 5.547], [2.039, 2.406, 6.042], [8.977, 3.139, 7.816], [6.831, 1.205, 8.145], [1.88, 0.335, 10.824], [0.237, 0.528, 5.712], [6.647, 10.227, 7.524], [4.456, 2.57, 5.406], [3.451, 2.866, 6.661], [8.668, 8.663, 11.541], [1.895, 8.942, 5.569], [1.854, 4.854, 11.012], [9.952, 2.892, 6.533], [6.951, 3.549, 5.035], [3.434, 4.455, 6.944], [9.718, 8.455, 5.418], [8.378, 7.651, 5.953], [4.359, 2.928, 10.599], [1.724, 3.745, 9.838], [3.227, 8.516, 6.424], [9.108, 9.922, 12.521], [4.725, 6.622, 17.712], [4.232, 0.583, 14.605], [3.613, 6.975, 6.097], [7.283, 4.861, 14.242], [3.11, 5.762, 10.661], [6.135, 9.835, 6.026], [8.878, 6.131, 9.893], [0.512, 7.299, 8.862], [9.259, 7.301, 12.2], [0.296, 9.447, 7.624], [5.799, 5.492, 6.401], [6.24, 6.028, 14.526], [1.369, 9.471, 10.12], [1.425, 0.011, 22.435], [5.259, 8.766, 21.956], [9.399, 4.705, 17.883], [0.056, 0.015, 23.908], [1.313, 8.779, 18.473], [9.262, 1.761, 23.535], [1.424, 7.012, 22.434], [9.262, 8.76, 23.538], [4.859, 5.35, 15.162], [2.577, 4.509, 15.956], [6.816, 10.258, 14.176], [3.92, 7.02, 20.111], [5.305, 7.014, 23.914], [10.375, 5.305, 19.78], [8.116, 0.011, 23.964], [5.282, 5.447, 19.76], [2.536, 1.761, 22.152], [10.451, 1.952, 19.874], [9.147, 1.898, 18.117], [3.794, 4.451, 18.67], [0.057, 7.014, 23.909], [8.116, 3.512, 23.962], [4.009, 8.76, 23.539], [6.673, 7.012, 22.44], [6.429, 7.019, 20.316], [0.009, 5.267, 21.951], [2.511, 10.493, 18.78], [7.784, 1.762, 22.152], [6.66, 8.688, 18.231], [9.085, 9.949, 19.049], [7.845, 3.497, 18.592], [1.424, 3.512, 22.434], [10.295, 8.612, 19.861], [8.116, 7.011, 23.965], [5.305, 0.013, 23.913], [7.785, 5.262, 22.151], [4.642, 4.089, 12.896], [5.22, 1.553, 19.828], [7.787, 8.761, 22.152], [5.305, 3.513, 23.914], [4.008, 5.261, 23.54], [0.056, 3.058, 15.916], [1.279, 5.568, 18.251], [4.009, 1.76, 23.541], [7.574, 0.085, 17.886], [6.212, 3.54, 20.239], [0.01, 8.766, 21.952], [5.258, 5.266, 21.957], [1.255, 6.971, 20.325], [0.056, 3.513, 23.907], [2.864, 3.512, 23.962], [2.133, 0.249, 12.417], [6.655, 1.809, 18.365], [0.077, 1.307, 16.624], [3.977, 1.353, 18.233], [6.674, 0.01, 22.441], [1.064, 0.092, 20.344], [9.034, 3.576, 20.173], [1.167, 1.524, 18.31], [2.864, 0.011, 23.963], [0.485, 4.854, 16.559], [0.009, 1.766, 21.95], [2.538, 8.762, 22.148], [1.102, 3.499, 20.298], [9.261, 5.261, 23.536], [6.673, 3.512, 22.44], [5.258, 1.767, 21.956], [2.576, 7.138, 18.604], [0.173, 0.666, 14.594], [2.863, 7.011, 23.962], [5.216, 8.713, 19.892], [2.536, 5.262, 22.15], [2.458, 2.432, 14.249], [3.119, 4.27, 13.954], [8.621, 0.411, 14.098], [2.327, 0.534, 16.311], [6.274, 4.65, 17.891], [3.884, 10.439, 20.282], [4.684, 8.629, 15.143], [6.447, 10.484, 20.206], [4.749, 2.768, 16.233], [1.812, 7.315, 14.887], [2.108, 0.588, 14.268], [3.915, 8.915, 18.227], [9.275, 6.956, 19.682], [1.785, 9.057, 14.35], [0.224, 6.349, 15.276], [4.874, 7.628, 10.739], [7.892, 3.752, 13.036], [5.473, 8.154, 16.808], [8.712, 0.25, 16.131], [2.734, 6.19, 13.724], [4.507, 4.438, 16.919], [2.549, 7.279, 16.517], [5.718, 10.36, 16.715], [6.668, 7.073, 15.751], [4.308, 1.029, 16.459], [6.775, 3.13, 11.86]]}, "structure_after_r2SCAN": {"cell_angstrom": [10.5, 10.5, 29.0], "elements": "O O Si Si O O O O O Si O O O Si Si Si O O Si O Si O O Si O Si O Si O O O O O O O Si Si O Si O Si Si Si O O O Si Si O Si O O O O Si O O Si O O O O O O Si O O O O O Si O Hf O O O O Hf Hf Hf O O O O O Hf O Hf O Hf O O O O Hf Hf O O Hf O O O Hf Hf Hf O O O O Hf O O Hf O O Hf Hf O O O O O O O O Hf O Hf O O O O Hf O O O Hf Hf O Hf O O Hf O O Nb Nb O O O O O O Nb Nb O O O O O Al Nb O O Nb O O O Al O", "tags": "01011100010100111110101100111011011000000010000101000001101110110101001122121222111121212111222212121112122211222112112212211112111212212221121211111111111111111111111111", "positions_angstrom": [[4.548, 9.423, 6.077], [9.805, 3.45, 9.178], [1.286, 8.733, 8.686], [0.648, 2.598, 9.509], [8.38, 2.133, 13.74], [3.315, 0.621, 10.122], [8.358, 1.677, 8.247], [8.595, 7.397, 7.54], [8.01, 4.345, 7.352], [4.514, 6.212, 10.058], [7.079, 8.586, 5.587], [0.752, 1.514, 10.705], [4.397, 6.359, 8.464], [4.321, 5.8, 6.967], [5.655, 8.072, 12.037], [5.188, 9.863, 14.147], [9.062, 8.702, 9.947], [9.096, 4.566, 12.14], [9.522, 5.875, 11.374], [0.946, 1.65, 8.229], [9.363, 7.384, 8.986], [2.76, 8.645, 7.998], [5.886, 1.216, 9.456], [5.396, 3.794, 11.437], [8.089, 6.135, 5.361], [7.242, 4.876, 6.008], [7.063, 8.657, 11.566], [4.336, 1.71, 9.539], [4.841, 9.326, 12.667], [6.336, 0.711, 5.105], [5.631, 5.153, 10.57], [0.619, 5.858, 11.173], [6.229, 2.314, 7.144], [5.87, 6.887, 13.137], [1.981, 4.074, 12.4], [0.662, 1.818, 6.618], [0.393, 9.435, 6.011], [3.767, 2.085, 8.079], [6.037, 2.273, 5.547], [2.039, 2.406, 6.042], [8.977, 3.139, 7.816], [6.831, 1.205, 8.145], [1.887, 0.336, 10.812], [0.237, 0.528, 5.712], [6.647, 10.227, 7.524], [4.456, 2.57, 5.406], [3.451, 2.866, 6.661], [8.657, 8.646, 11.532], [1.895, 8.942, 5.569], [1.843, 4.864, 10.98], [9.952, 2.892, 6.533], [6.951, 3.549, 5.035], [3.434, 4.455, 6.944], [9.718, 8.455, 5.418], [8.378, 7.651, 5.953], [4.342, 2.935, 10.574], [1.719, 3.766, 9.8], [3.227, 8.516, 6.424], [9.103, 9.9, 12.511], [4.664, 6.61, 17.608], [4.223, 0.594, 14.566], [3.613, 6.975, 6.097], [7.258, 4.846, 14.198], [3.104, 5.771, 10.658], [6.135, 9.835, 6.026], [8.875, 6.114, 9.875], [0.512, 7.299, 8.862], [9.222, 7.274, 12.19], [0.296, 9.447, 7.624], [5.799, 5.492, 6.401], [6.22, 6.022, 14.483], [1.362, 9.474, 10.116], [1.346, -0.023, 22.375], [5.181, 8.731, 21.896], [9.329, 4.683, 17.809], [-0.022, -0.019, 23.848], [1.268, 8.745, 18.414], [9.183, 1.727, 23.475], [1.345, 6.977, 22.374], [9.183, 8.725, 23.478], [4.835, 5.346, 15.116], [2.518, 4.534, 15.901], [6.797, 10.227, 14.148], [3.87, 7.014, 20.039], [5.226, 6.98, 23.854], [10.298, 5.289, 19.712], [8.038, -0.023, 23.904], [5.221, 5.418, 19.72], [2.458, 1.727, 22.091], [10.379, 1.918, 19.812], [9.089, 1.894, 18.035], [3.682, 4.548, 18.613], [-0.022, 6.98, 23.848], [8.038, 3.478, 23.902], [3.93, 8.726, 23.479], [6.594, 6.977, 22.38], [6.366, 6.984, 20.251], [-0.069, 5.233, 21.891], [2.466, 10.462, 18.714], [7.706, 1.727, 22.092], [6.628, 8.659, 18.172], [9.05, 9.968, 19.028], [7.786, 3.486, 18.519], [1.346, 3.477, 22.374], [10.256, 8.599, 19.801], [8.037, 6.976, 23.905], [5.226, -0.021, 23.853], [7.707, 5.228, 22.091], [4.626, 4.073, 12.868], [5.164, 1.532, 19.774], [7.708, 8.726, 22.092], [5.226, 3.479, 23.854], [3.93, 5.226, 23.48], [0.043, 3.045, 15.887], [1.186, 5.558, 18.18], [3.931, 1.726, 23.481], [7.523, 0.066, 17.855], [6.126, 3.506, 20.197], [-0.069, 8.731, 21.892], [5.18, 5.232, 21.897], [1.2, 6.935, 20.265], [-0.022, 3.478, 23.846], [2.785, 3.478, 23.902], [2.127, 0.233, 12.401], [6.61, 1.79, 18.325], [0.015, 1.295, 16.584], [3.919, 1.359, 18.189], [6.595, -0.024, 22.381], [1.015, 0.058, 20.286], [8.952, 3.552, 20.11], [1.103, 1.478, 18.258], [2.786, -0.023, 23.903], [0.413, 4.87, 16.483], [-0.069, 1.732, 21.889], [2.459, 8.727, 22.088], [1.028, 3.46, 20.228], [9.182, 5.227, 23.476], [6.594, 3.478, 22.38], [5.179, 1.732, 21.896], [2.524, 7.091, 18.536], [0.146, 0.638, 14.569], [2.785, 6.977, 23.901], [5.162, 8.686, 19.827], [2.458, 5.227, 22.09], [2.439, 2.42, 14.221], [3.09, 4.252, 13.902], [8.59, 0.39, 14.073], [2.328, 0.498, 16.276], [6.191, 4.628, 17.866], [3.829, 10.415, 20.22], [4.663, 8.631, 15.093], [6.395, 10.458, 20.136], [4.68, 2.79, 16.192], [1.774, 7.292, 14.806], [2.078, 0.573, 14.25], [3.875, 8.887, 18.161], [9.228, 6.947, 19.612], [1.79, 9.042, 14.303], [0.167, 6.347, 15.174], [4.867, 7.632, 10.712], [7.876, 3.727, 13.003], [5.44, 8.143, 16.75], [8.673, 0.201, 16.092], [2.734, 6.176, 13.665], [4.421, 4.471, 16.865], [2.483, 7.266, 16.453], [5.678, 10.361, 16.688], [6.654, 7.066, 15.698], [4.276, 1.039, 16.416], [6.762, 3.112, 11.824]]}, "run_times": ["melt and quench of 2 cells with the learned potential PET-MAD, 64 runs (170 atoms): 2,141 to 6,332 s each on 4 vCPUs (AMD EPYC, Intel Xeon).", "r²SCAN relaxation, 128 runs (170 atoms): 119 to 1,205 s each on 16 vCPUs (AMD EPYC, Intel Xeon).", "HSE06 single point, 4 runs (170 atoms): 407 to 812 s each on 16 vCPUs (AMD EPYC)."]}